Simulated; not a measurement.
{"formula": "HfW3Fe8", "space_group": "P3m1", "property": "plasma frequency and Fermi velocity", "method": {"name": "r²SCAN", "program": "The DFT code and BoltzTraP2 26.3.1", "known_error": "In our tests on 28 metals, its plasma frequencies missed the measured ones by 13% in the median and were mostly too high, most of all in the magnets Fe and FeSn, at 1.7 and 2.6 times the measured."}, "notes": ["BoltzTraP2 interpolated the bands from 419 irreducible k-points. The sums over the Fermi surface are at 300 K, without spin–orbit coupling. The plasma frequency is Drude's, unscreened. All electrons are taken to have one mean free path λ, which isn't calculated. Correlations that make electrons heavier are left out.", "These are the figures of the magnetic order that is given, and can change much with that order.", "The remaining notes are on the crystal's structure and ground state.", "r²SCAN puts the magnetic metals Cr, Fe and Co too low in energy beside many of their compounds, so one that has been made can seem unstable, most of all where that element is among its competing phases.", "r²SCAN can give a metal moments that are too large, or that the real one lacks, and can choose the wrong order."], "values": {"plasma_frequency_eV": 2.21, "rms_fermi_velocity_1e5_m_per_s": 1.64, "resistivity_times_mean_free_path_1e-16_ohm_m2": 20.0, "lowest_plasma_frequency_eV": 1.99, "highest_plasma_frequency_eV": 2.31, "resistivity_times_mean_free_path_along_best_axis_1e-16_ohm_m2": 18.4, "resistivity_times_mean_free_path_along_worst_axis_1e-16_ohm_m2": 23.9, "spin_polarisation_of_current_percent": -31}, "structure": {"cell": {"a": 4.833, "c": 7.883}, "sites": [["Hf", "1a", 0, 0, 0], ["W", "1a", 0, 0, 0.3889], ["W", "1b", "1/3", "2/3", 0.4969], ["W", "1b", "1/3", "2/3", 0.8646], ["Fe", "1c", "2/3", "1/3", 0.4366], ["Fe", "1c", "2/3", "1/3", 0.9352], ["Fe", "3d", 0.4972, 0.5028, 0.1897], ["Fe", "3d", 0.8356, 0.1644, 0.6851]], "relaxed_in": "r²SCAN", "starting_structure": "a calculated one from the Alexandria database"}, "ground_state": {"method": "r²SCAN", "program": "dft", "energy_above_hull_meV_per_atom": 136, "magnetic_order": "ferromagnetic"}, "notes_on_the_results": {"notes": ["The plasma frequency is 2.31 eV in the ab plane and 1.99 along c, with a root mean square of 2.21.", "The resistivity times λ is 18.4 × 10⁻¹⁶ Ω m² in the ab plane and 23.9 along c, with a harmonic mean of 20.0.", "The mean plasma frequency is 1.30 eV for the majority spin and 1.79 eV for the minority spin, which add in squares. In these sums the two spins have 0.68 and 0.25 states per eV and atom, with root-mean-square velocities of 1.13 and 2.55 × 10⁵ m/s. With one relaxation time, the current's spin polarisation is 31%, in favour of the minority spin."]}, "run_times": {"this_property": ["r²SCAN single point with band energies, 6 runs (12 atoms, 800 k-points, spin-polarised): from 36 s (bands at 69 k-points) to 1.9 min (bands at 173 k-points) on 16 vCPUs, summing to 6.8 min.", "BoltzTraP2, band interpolation and Boltzmann transport, 3 runs (12 atoms, 14 bands): from 8 s (69 irreducible k-points) to 10 s (173 irreducible k-points) on 4 vCPUs (AMD EPYC), summing to 27 s.", "Together these used 1.8 vCPU-hours."]}}